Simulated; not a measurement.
{"formula": "SrMg3Pd", "space_group": "P2_1/m", "property": "relaxed structure and formation energy", "method": {"name": "r²SCAN", "program": "dft", "known_error": "On alloys and other crystals with few anions or none in our tests, it missed measured formation enthalpies by 0.05 eV per atom and volumes by 1.5% on average. Its competing phases and elements may have used any of our builds. Put on one zero, their energies agreed within 0.13 meV per atom in nine of ten, but about one magnetic run in fifty ended in another state."}, "notes": ["A learned potential took the relaxation's first steps, and DFT finished it. No distortion of lower symmetry was looked for, except any that an order of spins or orbitals brings, so the crystal may be unstable against one.", "The hull is built from a list of measured and predicted phases of these elements, in the same method. Most of those were relaxed by a learned potential and then loosely by DFT, which in a few left the potential's cell as it was.", "In our tests the cohesive energies of 22 transition metals missed by 0.4 eV per atom on average, and a compound carries its elements' errors in proportion.", "The states at the Fermi level are averaged over about 0.1 eV.", "A label such as Mg1 counts that element's sites, in the structure's order.", "The formation energy is relative to fcc Sr (ferromagnetic in r²SCAN, unlike the real metal; the moments lower that metal by about 8 meV per Sr atom), hcp Mg and fcc Pd (ferromagnetic in r²SCAN, unlike the real metal; the moments lower that metal by about 10 meV per Pd atom).", "Our list of phases has no other structure of this formula, so none was compared."], "structure": {"cell": {"a": 5.875, "b": 6.184, "c": 7.437, "beta": 112.92}, "sites": [["Sr", "2e", 0.0684, 0.25, 0.3735], ["Mg", "2e", 0.0406, 0.25, 0.8752], ["Mg", "4f", 0.4694, 0.5055, 0.2028], ["Pd", "2e", 0.6416, 0.25, 0.5325]], "relaxed_in": "r²SCAN", "before_relaxation": {"source": "a calculated one from the Alexandria database", "space_group": "P2_1/m", "cell": {"a": 5.892, "b": 6.205, "c": 7.465, "beta": 112.43}, "sites": [["Sr", "2e", 0.071, 0.25, 0.373], ["Mg", "2e", 0.0443, 0.25, 0.8765], ["Mg", "4f", 0.4719, 0.5045, 0.2038], ["Pd", "2e", 0.6475, 0.25, 0.5353]]}}, "values": {"formation_energy_eV_per_atom": -0.314, "energy_above_hull_meV_per_atom": 57, "cohesive_energy_eV_per_atom": 2.52, "band_gap_eV": 0.0, "states_at_fermi_level_per_eV_per_atom": 0.45, "unenhanced_sommerfeld_coefficient_mJ_per_K2_per_mol_of_atoms": 1.06, "density_g_per_cm3": 3.56, "volume_Å3_per_atom": 24.89, "magnetic_order": "none", "dimensions_of_bonding": 3, "is_polar": false, "nearest_neighbours_Å": {"Mg–Pd": 2.71, "Sr–Pd": 3.1}, "neighbours": {"Sr": "4 Pd (1 at 3.10, 1 at 3.16 and 2 at 3.47 Å), 10 Mg at 3.46 to 3.80 Å and 2 Sr at 3.86 Å", "Mg1": "1 Pd at 2.71 Å, 8 Mg at 3.16 to 3.73 Å and 4 Sr (2 at 3.53, 1 at 3.65 and 1 at 3.80 Å)", "Mg2": "2 Pd at 2.75 and 2.76 Å, 6 Mg at 3.02 to 3.49 Å and 3 Sr (1 at 3.46, 1 at 3.60 and 1 at 3.61 Å)", "Pd": "5 Mg (1 at 2.71, 2 at 2.75 and 2 at 2.76 Å), 4 Sr (1 at 3.10, 1 at 3.16 and 2 at 3.47 Å) and 2 Pd at 3.46 Å"}, "lowest_mixture_of_other_formulas": [{"formula": "SrMg2Pd", "space_group": "Cmcm", "share_of_atoms": 0.48, "formation_energy_eV_per_atom": -0.445, "structure_is_from": "the Materials Project"}, {"formula": "Mg5Pd2", "space_group": "P6_3/mmc", "share_of_atoms": 0.28, "formation_energy_eV_per_atom": -0.468, "structure_is_from": "the Materials Project"}, {"formula": "SrMg2", "space_group": "P6_3/mmc", "share_of_atoms": 0.24, "formation_energy_eV_per_atom": -0.111, "structure_is_from": "the Materials Project"}], "energy_above_that_mixture_meV_per_atom": 57}, "notes_on_the_results": {"notes": ["No moments survive from a start with parallel spins."]}, "run_times": {"relaxation_and_ground_state": ["The learned potential PET-MAD, first guess at the structure, which DFT may not use (10 atoms): 11 s on 4 vCPUs (AMD EPYC).", "r²SCAN single point, 2 runs (10 atoms): 15 s (150 k-points, light settings) and 18 s (36 k-points, spin-polarised) on 4 vCPUs (Intel Xeon).", "r²SCAN single point, 2 runs (10 atoms): 10 s (350 k-points) and 11 s (150 k-points, spin-polarised, light settings) on 16 vCPUs (AMD EPYC).", "r²SCAN relaxation (10 atoms, 160 k-points, 5 steps): 10 s on 16 vCPUs (AMD EPYC).", "r²SCAN single point with band energies (10 atoms, 192 k-points, bands at 272 k-points): 20 s on 16 vCPUs (AMD EPYC).", "Together these used 17 vCPU-minutes."]}}